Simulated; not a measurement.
{"series": "a molecule that passivates one dangling bond and frees an H atom (at H112, a dangling bond on Ge, backed by two Ge and one Si) in a stack of SiO₂ on relaxed Si₀.₂₅Ge₀.₇₅(001), by the molecule", "what_changes": "the molecule", "about": "These values are gathered from the members' own records, and the series may have further members that aren't given here. A pair of members is compared in the methods that have both. The methods disagree on it if two put it in opposite orders, each by more than any stated margin, and it's otherwise too close to tell if one is within that margin. Signs are counted likewise. A percentage is null where the mean size is within the margin. Agreement between methods doesn't show that they're right.", "quantities": [{"quantity": "the barrier from the start, in eV", "methods_and_checks": ["Plane-wave PAW DFT, with waves that fade out about a cutoff of 510 eV and end at 561, the one k-point (¼, ¼, ¼) and 0.01 eV of Gaussian smearing. A learned potential proposed each route, and r²SCAN and HSE06 each relaxed its ends and its elastic band, unless a member's note says otherwise. The other hybrids are single points on HSE06's path, and the other functionals on r²SCAN's. Each member has its own lowest route, so the partner atoms can differ, as well as what the series changes. A route has a start and an end. Each is this route's own local minimum, with the reactants or the products side by side, and their lowest form can lie well under it. A site alone was relaxed once from the clean stack's structure, with no search for lower forms. Against 10 measured activation energies of H₂'s reaction with dangling bonds and of the H's loss, with zero-point terms, HSE06 was 0.35 eV off on average (16% of their size). That missed our marks, but beat predicting no change between like cases. The others' mean misses were: HISS 0.36 eV (17%), r²SCAN 0.39 eV (18%). At the Si and Ge of a channel, its barriers counted from H₂ in the gas were on average 0.33 eV too low (21%), and its energies to free an H atom 0.48 eV too high (18%). Some of the measured barriers count from H₂ dissolved in the oxide, which could move that first error by 0.1 eV (6%) either way. Those are all in Si, SiGe, SiC or SiO₂, and no other material's, passivant's or step's energy was checked. On SiO₂ on relaxed Si₀.₂₅Ge₀.₇₅(001): The alloy's order has two planes of pure Ge and two of half Ge in turn, which a trend with depth will follow."], "members": [{"member": "HCl"}, {"member": "HF"}, {"member": "H₂", "note": "In HSE06 and r²SCAN the H that is given off ends bonded to Si15, and not as a free atom. In HSE06 the path passes a well of at least 0.43 eV, so it is more than one step, and only one of its tops was climbed. In r²SCAN the path passes a well of at least 0.63 eV, so it is more than one step, and only one of its tops was climbed.", "HSE06": 1.44, "HISS": 1.35, "LC-ωPBE": 1.3, "r²SCAN": 1.45, "RPBE": 1.7}, {"member": "H₂O", "note": "In HSE06 and r²SCAN the H that is given off ends bonded to Ge9, and not as a free atom. In HSE06 and r²SCAN the program warned that an end may lie above its minimum, which would make the barrier from it too low. In HSE06 the path passes a well of at least 0.52 eV, so it is more than one step, and only one of its tops was climbed. In HSE06 the path dips at least 0.52 eV under its end on that side of the top, so the barrier from that dip is higher. In r²SCAN the path passes a well of at least 0.35 eV, so it is more than one step, and only one of its tops was climbed. In r²SCAN the path dips at least 0.35 eV under its end on that side of the top, so the barrier from that dip is higher.", "HSE06": 1.93, "HISS": 2.05, "r²SCAN": 1.82, "r²SCAN+rVV10": 1.81, "RPBE": 1.97}]}, {"quantity": "the reverse barrier, in eV", "methods_and_checks": ["Plane-wave PAW DFT, with waves that fade out about a cutoff of 510 eV and end at 561, the one k-point (¼, ¼, ¼) and 0.01 eV of Gaussian smearing. A learned potential proposed each route, and r²SCAN and HSE06 each relaxed its ends and its elastic band, unless a member's note says otherwise. The other hybrids are single points on HSE06's path, and the other functionals on r²SCAN's. Each member has its own lowest route, so the partner atoms can differ, as well as what the series changes. A route has a start and an end. Each is this route's own local minimum, with the reactants or the products side by side, and their lowest form can lie well under it. A site alone was relaxed once from the clean stack's structure, with no search for lower forms. Against 10 measured activation energies of H₂'s reaction with dangling bonds and of the H's loss, with zero-point terms, HSE06 was 0.35 eV off on average (16% of their size). That missed our marks, but beat predicting no change between like cases. The others' mean misses were: HISS 0.36 eV (17%), r²SCAN 0.39 eV (18%). At the Si and Ge of a channel, its barriers counted from H₂ in the gas were on average 0.33 eV too low (21%), and its energies to free an H atom 0.48 eV too high (18%). Some of the measured barriers count from H₂ dissolved in the oxide, which could move that first error by 0.1 eV (6%) either way. Those are all in Si, SiGe, SiC or SiO₂, and no other material's, passivant's or step's energy was checked. On SiO₂ on relaxed Si₀.₂₅Ge₀.₇₅(001): The alloy's order has two planes of pure Ge and two of half Ge in turn, which a trend with depth will follow."], "members": [{"member": "HCl", "HSE06": 0.11, "HISS": 0.19, "LC-ωPBE": 0.29, "r²SCAN": 0.06, "r²SCAN+rVV10": 0.07, "RPBE": 0.0}, {"member": "HF", "HSE06": 0.52, "HISS": 0.7, "LC-ωPBE": 0.84, "r²SCAN": 0.43, "r²SCAN+rVV10": 0.42, "RPBE": 0.29}, {"member": "H₂O", "note": "In HSE06 and r²SCAN the H that is given off ends bonded to Ge9, and not as a free atom. In HSE06 and r²SCAN the program warned that an end may lie above its minimum, which would make the barrier from it too low. In HSE06 the path passes a well of at least 0.52 eV, so it is more than one step, and only one of its tops was climbed. In HSE06 the path dips at least 0.52 eV under its end on that side of the top, so the barrier from that dip is higher. In r²SCAN the path passes a well of at least 0.35 eV, so it is more than one step, and only one of its tops was climbed. In r²SCAN the path dips at least 0.35 eV under its end on that side of the top, so the barrier from that dip is higher.", "HSE06": 0.27, "HISS": 0.31, "LC-ωPBE": 0.29, "r²SCAN": 0.27, "r²SCAN+rVV10": 0.26, "RPBE": 0.27}], "agreement": {"margin": 0.05, "all methods": {"on_each_member's_sign": {"agree": 2, "disagree": 0, "too_close_to_tell": 1}, "on_each_pair's_order": {"agree": 1, "disagree": 0, "too_close_to_tell": 2}}, "HISS against HSE06": {"on_each_member's_sign": {"agree": 3, "disagree": 0}, "on_each_pair's_order": {"agree": 3, "disagree": 0}, "mean_difference": 0.1, "mean_absolute_difference_as_percent_of_the_mean_size": 33.3, "mean_absolute_difference_in_changes_between_members_as_percent_of_their_mean_size": 34.1}, "LC-ωPBE against HSE06": {"on_each_member's_sign": {"agree": 3, "disagree": 0}, "on_each_pair's_order": {"agree": 2, "disagree": 0, "too_close_to_tell": 1}, "mean_difference": 0.173, "mean_absolute_difference_as_percent_of_the_mean_size": 57.8, "mean_absolute_difference_in_changes_between_members_as_percent_of_their_mean_size": 73.2}, "r²SCAN against HSE06": {"on_each_member's_sign": {"agree": 3, "disagree": 0}, "on_each_pair's_order": {"agree": 3, "disagree": 0}, "mean_difference": -0.0467, "mean_absolute_difference_as_percent_of_the_mean_size": 15.6, "mean_absolute_difference_in_changes_between_members_as_percent_of_their_mean_size": 22.0}, "r²SCAN+rVV10 against HSE06": {"on_each_member's_sign": {"agree": 3, "disagree": 0}, "on_each_pair's_order": {"agree": 3, "disagree": 0}, "mean_difference": -0.05, "mean_absolute_difference_as_percent_of_the_mean_size": 16.7, "mean_absolute_difference_in_changes_between_members_as_percent_of_their_mean_size": 22.0}, "RPBE against HSE06": {"on_each_member's_sign": {"agree": 2, "disagree": 0, "too_close_to_tell": 1}, "on_each_pair's_order": {"agree": 2, "disagree": 0, "too_close_to_tell": 1}, "mean_difference": -0.113, "mean_absolute_difference_as_percent_of_the_mean_size": 37.8, "mean_absolute_difference_in_changes_between_members_as_percent_of_their_mean_size": 56.1}}}, {"quantity": "the reaction energy, in eV", "methods_and_checks": ["Plane-wave PAW DFT, with waves that fade out about a cutoff of 510 eV and end at 561, the one k-point (¼, ¼, ¼) and 0.01 eV of Gaussian smearing. A learned potential proposed each route, and r²SCAN and HSE06 each relaxed its ends and its elastic band, unless a member's note says otherwise. The other hybrids are single points on HSE06's path, and the other functionals on r²SCAN's. Each member has its own lowest route, so the partner atoms can differ, as well as what the series changes. A route has a start and an end. Each is this route's own local minimum, with the reactants or the products side by side, and their lowest form can lie well under it. A site alone was relaxed once from the clean stack's structure, with no search for lower forms. Against 10 measured activation energies of H₂'s reaction with dangling bonds and of the H's loss, with zero-point terms, HSE06 was 0.35 eV off on average (16% of their size). That missed our marks, but beat predicting no change between like cases. The others' mean misses were: HISS 0.36 eV (17%), r²SCAN 0.39 eV (18%). At the Si and Ge of a channel, its barriers counted from H₂ in the gas were on average 0.33 eV too low (21%), and its energies to free an H atom 0.48 eV too high (18%). Some of the measured barriers count from H₂ dissolved in the oxide, which could move that first error by 0.1 eV (6%) either way. Those are all in Si, SiGe, SiC or SiO₂, and no other material's, passivant's or step's energy was checked. On SiO₂ on relaxed Si₀.₂₅Ge₀.₇₅(001): The alloy's order has two planes of pure Ge and two of half Ge in turn, which a trend with depth will follow."], "members": [{"member": "HCl", "HSE06": 1.2, "HISS": 1.14, "LC-ωPBE": 1.12, "r²SCAN": 1.16, "r²SCAN+rVV10": 1.14}, {"member": "HF", "HISS": 1.44, "r²SCAN+rVV10": 1.42, "RPBE": 1.63}, {"member": "H₂O", "note": "In HSE06 and r²SCAN the H that is given off ends bonded to Ge9, and not as a free atom. In HSE06 and r²SCAN the program warned that an end may lie above its minimum, which would make the barrier from it too low. In HSE06 the path passes a well of at least 0.52 eV, so it is more than one step, and only one of its tops was climbed. In HSE06 the path dips at least 0.52 eV under its end on that side of the top, so the barrier from that dip is higher. In r²SCAN the path passes a well of at least 0.35 eV, so it is more than one step, and only one of its tops was climbed. In r²SCAN the path dips at least 0.35 eV under its end on that side of the top, so the barrier from that dip is higher.", "HSE06": 1.66, "HISS": 1.74, "LC-ωPBE": 1.71, "r²SCAN": 1.55, "r²SCAN+rVV10": 1.55, "RPBE": 1.69}]}, {"quantity": "the top's height over the separated reactants, with the site neutral, any molecule in the gas and any carrier at the band edge of Si₀.₂₅Ge₀.₇₅, in eV", "methods_and_checks": ["Plane-wave PAW DFT, with waves that fade out about a cutoff of 510 eV and end at 561, the one k-point (¼, ¼, ¼) and 0.01 eV of Gaussian smearing. A learned potential proposed each route, and r²SCAN and HSE06 each relaxed its ends and its elastic band, unless a member's note says otherwise. The other hybrids are single points on HSE06's path, and the other functionals on r²SCAN's. Each member has its own lowest route, so the partner atoms can differ, as well as what the series changes. A route has a start and an end. Each is this route's own local minimum, with the reactants or the products side by side, and their lowest form can lie well under it. A site alone was relaxed once from the clean stack's structure, with no search for lower forms. Against 10 measured activation energies of H₂'s reaction with dangling bonds and of the H's loss, with zero-point terms, HSE06 was 0.35 eV off on average (16% of their size). That missed our marks, but beat predicting no change between like cases. The others' mean misses were: HISS 0.36 eV (17%), r²SCAN 0.39 eV (18%). At the Si and Ge of a channel, its barriers counted from H₂ in the gas were on average 0.33 eV too low (21%), and its energies to free an H atom 0.48 eV too high (18%). Some of the measured barriers count from H₂ dissolved in the oxide, which could move that first error by 0.1 eV (6%) either way. Those are all in Si, SiGe, SiC or SiO₂, and no other material's, passivant's or step's energy was checked. On SiO₂ on relaxed Si₀.₂₅Ge₀.₇₅(001): The alloy's order has two planes of pure Ge and two of half Ge in turn, which a trend with depth will follow."], "members": [{"member": "HCl"}, {"member": "HF"}, {"member": "H₂", "note": "In HSE06 and r²SCAN the H that is given off ends bonded to Si15, and not as a free atom. In HSE06 the path passes a well of at least 0.43 eV, so it is more than one step, and only one of its tops was climbed. In r²SCAN the path passes a well of at least 0.63 eV, so it is more than one step, and only one of its tops was climbed.", "HSE06": 1.45, "HISS": 1.35, "LC-ωPBE": 1.32, "r²SCAN": 1.42}, {"member": "H₂O", "note": "In HSE06 and r²SCAN the H that is given off ends bonded to Ge9, and not as a free atom. In HSE06 and r²SCAN the program warned that an end may lie above its minimum, which would make the barrier from it too low. In HSE06 the path passes a well of at least 0.52 eV, so it is more than one step, and only one of its tops was climbed. In HSE06 the path dips at least 0.52 eV under its end on that side of the top, so the barrier from that dip is higher. In r²SCAN the path passes a well of at least 0.35 eV, so it is more than one step, and only one of its tops was climbed. In r²SCAN the path dips at least 0.35 eV under its end on that side of the top, so the barrier from that dip is higher.", "HSE06": 1.82, "HISS": 1.94, "r²SCAN": 1.55, "r²SCAN+rVV10": 1.36, "RPBE": 2.04}]}, {"quantity": "the reaction energy between the separated reactants and products, in eV", "methods_and_checks": ["Plane-wave PAW DFT, with waves that fade out about a cutoff of 510 eV and end at 561, the one k-point (¼, ¼, ¼) and 0.01 eV of Gaussian smearing. A learned potential proposed each route, and r²SCAN and HSE06 each relaxed its ends and its elastic band, unless a member's note says otherwise. The other hybrids are single points on HSE06's path, and the other functionals on r²SCAN's. Each member has its own lowest route, so the partner atoms can differ, as well as what the series changes. A route has a start and an end. Each is this route's own local minimum, with the reactants or the products side by side, and their lowest form can lie well under it. A site alone was relaxed once from the clean stack's structure, with no search for lower forms. Against 10 measured activation energies of H₂'s reaction with dangling bonds and of the H's loss, with zero-point terms, HSE06 was 0.35 eV off on average (16% of their size). That missed our marks, but beat predicting no change between like cases. The others' mean misses were: HISS 0.36 eV (17%), r²SCAN 0.39 eV (18%). At the Si and Ge of a channel, its barriers counted from H₂ in the gas were on average 0.33 eV too low (21%), and its energies to free an H atom 0.48 eV too high (18%). Some of the measured barriers count from H₂ dissolved in the oxide, which could move that first error by 0.1 eV (6%) either way. Those are all in Si, SiGe, SiC or SiO₂, and no other material's, passivant's or step's energy was checked. On SiO₂ on relaxed Si₀.₂₅Ge₀.₇₅(001): The alloy's order has two planes of pure Ge and two of half Ge in turn, which a trend with depth will follow."], "members": [{"member": "HCl", "HSE06": 1.2, "HISS": 1.11, "r²SCAN": 1.12, "r²SCAN+rVV10": 0.92, "RPBE": 1.55}, {"member": "HF", "HSE06": 1.3, "HISS": 1.22, "r²SCAN": 1.22, "r²SCAN+rVV10": 1.15, "RPBE": 1.49}, {"member": "H₂", "note": "In HSE06 and r²SCAN the H that is given off ends bonded to Si15, and not as a free atom. In HSE06 the path passes a well of at least 0.43 eV, so it is more than one step, and only one of its tops was climbed. In r²SCAN the path passes a well of at least 0.63 eV, so it is more than one step, and only one of its tops was climbed.", "HSE06": 1.35, "HISS": 1.26, "LC-ωPBE": 1.19, "r²SCAN": 1.47, "r²SCAN+rVV10": 1.44, "RPBE": 1.61}]}]}